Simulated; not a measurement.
{"formula": "ScAsS3", "space_group": "Pnma", "property": "point defect", "of": {"defect": "As vacancy"}, "method": {"name": "r²SCAN+rVV10 supercell at one k-point, searched from several starting structures in PBEsol, corrected for its size, and set against HSE06's band edges", "program": "VASP 6.6.1, with our DFT code for the band edges and the permittivity, and pydefect 0.10.1 for the correction", "known_error": "This sort of defect wasn't checked systematically, but donors' levels deeper than 0.1 eV were 0.4 eV from measured ones on average, and anion vacancies' 0.6 eV, and localised holes were up to 0.8 eV too deep; formation energies were 0.5 eV off for Schottky and Frenkel pairs, nearly all in halides, and a like calculation of neutral oxygen vacancies was 0.8 eV off."}, "notes": ["Charges from +1 to −3 were calculated, in a supercell of 60 atoms whose images lie 9.5 Å apart. There, at one mean-value k-point, away from Γ, VASP relaxed 25 defect structures with PBEsol, and then, with r²SCAN+rVV10, the best at each charge that the defect held. A relaxation stops, often at its first step in the second functional, once it is predicted to gain under 4 meV more in the first or 8 meV in the second, and that gain is counted. One that runs out of steps may have up to 50 meV left. The size correction (after Kumagai and Oba) uses a static permittivity of 14 to 21 by axis.", "Only the nearest neighbours are listed, so longer bonds may be left out."], "caution": "Some of these results are doubtful; see the notes after them.", "values": {"host_band_gap_eV": 1.59, "stable_charges": [1, -1, -3], "transition_levels": [{"charges": "+1/-1", "above_valence_band_eV": 0.88, "below_conduction_band_eV": 0.71}, {"charges": "-1/-3", "above_valence_band_eV": null, "below_conduction_band_eV": null}], "formation_energy_with_fermi_level_at_valence_band_top_eV": {"+1": 0.38, "-1": 2.15, "-3": 4.79}, "formation_energy_with_fermi_level_in_mid_gap_eV": 1.18, "growth_for_these_energies": {"favours_the_defect": "most", "chemical_potentials_from_elements_at_0_K_eV": {"As": -0.43}, "in_equilibrium_with": ["the phases into which the crystal would decompose, in its place", "elemental S", "solid As₂S₃ from the Materials Project"]}, "opposite_growth": {"chemical_potentials_from_elements_at_0_K_eV": {"As": -0.12}, "in_equilibrium_with": ["the phases into which the crystal would decompose, in its place", "solid As₂S₃ from the Materials Project", "solid As₄S₄ from the Materials Project"], "adds_to_formation_energy_eV": 0.31}}, "structure": {"cell": {"a": 9.532, "b": 3.614, "c": 12.889}, "sites": [["Sc", "4c", 0.1503, 0.25, 0.0364], ["As", "4c", 0.0607, 0.25, 0.639], ["S", "4c", 0.1624, 0.25, 0.478], ["S", "4c", 0.304, 0.25, 0.2062], ["S", "4c", 0.4926, 0.25, 0.6183]], "relaxed_in": "r²SCAN+rVV10", "starting_structure": "a calculated one from the Alexandria database"}, "ground_state": {"method": "r²SCAN+rVV10", "program": "our DFT code", "energy_above_hull_meV_per_atom": 48, "magnetic_order": "none"}, "notes_on_the_results": {"notes": ["Aligned by the mean electrostatic potential, HSE06's valence-band top lies 0.30 eV below r²SCAN+rVV10's, and its conduction-band bottom 0.26 eV above r²SCAN+rVV10's, whose gap is 1.03 eV with the supercell's settings. Unless it is said below, a deep level stays put while those edges move, so its depth changes by that edge's shift.", "The level (+1/−1) takes more than one electron at once (negative U), and there the charge 0 lies 0.68 eV higher by a hydrogen-like estimate.", "At a charge of −3, its 3 nearest S (at first 2.29 to 2.38 Å away) move about 0.25 Å outwards. At a charge of −1, one S atom nearby moves 1.0 Å towards the site, and then has 1 S at 2.08 Å and 1 As at 2.49 Å, while one other S atom moves 0.6 Å towards the site. At a charge of +1, one S atom nearby moves 2.2 Å, into the empty site, and then has 2 S at 2.09 Å.", "These energies put the crystal 48 meV per atom above its competing phases of other formulas, so it is taken as level with them, which narrows the chemical potentials' range or fixes them.", "The energy for the charge of −2 is that of a trapped hole, with its self-interaction taken out.", "At a charge of −1 or above, the vacancy's holes can bond the anions around it in many ways. So further starting structures brought those anions together, or moved one towards the empty site. The most promising new structures, if any, were also relaxed in r²SCAN+rVV10, and count where it finds them clearly lower. A still lower one isn't ruled out. That near the conduction-band bottom, and at so high a charge, (−1/−3) may not lie in the gap at all, given the error of the correction for the cell's size.", "With the Fermi level at the valence-band top, the formation energy is 3.78 eV at a charge of −2. By these runs that charge is never stable.", "At one or more charges, the potentials at the distant atoms, on which the correction for the supercell's size is aligned, disagree among themselves. So that correction is unusually uncertain there, and the values that it's likeliest to spoil aren't given.", "The remaining notes are on the crystal's structure and ground state.", "At its size, the gap in r²SCAN+rVV10 is typically 20 to 40% too narrow, by our tests, and can be under half the real one."]}, "run_times": {"this_property": ["Our DFT code, r²SCAN single point, 2 runs (20 atoms): 14 s (20 k-points) and 29 s (84 k-points) on 4 vCPUs (AMD EPYC).", "Our DFT code, r²SCAN single point with band energies (20 atoms, 20 k-points, bands at 66 k-points): 11 s on 16 vCPUs (AMD EPYC).", "Our DFT code, r²SCAN single point with band energies, 5 runs (20 atoms): from 13 s (20 k-points, bands at 5 k-points) to 19 s (20 k-points, bands at 14 k-points) on 4 vCPUs (AMD EPYC), summing to 83 s.", "Our DFT code, HSE06 single point with band energies (20 atoms, 48 k-points, bands at 2 k-points): 2.0 min on 32 vCPUs (AMD EPYC).", "Our DFT code, r²SCAN DFPT Γ-point phonons, permittivity and Born charges with their ground state (20 atoms, 60 k-points, further k-points of its own for the field's response): 2.6 min on 16 vCPUs (AMD EPYC).", "pydefect, finite-size charge corrections, 33 runs: 1 to 10 s each on 4 vCPUs (AMD EPYC), summing to 1.9 min.", "Its runs, timed or not, include those on the perfect crystal, and any on an element, but not those behind its hull of competing phases."]}}